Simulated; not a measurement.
{"material": "Nb₂AlC on BeTe(110)", "family": "metallic compounds on III–V and II–VI semiconductors", "design": {"semiconductor": "BeTe", "face": "(110)", "contact": "Nb2AlC"}, "name": "Nb₂AlC on BeTe(110)", "semiconductor": "BeTe", "semiconductor_face": "(110)", "contact": "Nb2AlC", "contact_structure": "MAX phase", "contact_space_group": "P6_3/mmc", "spin": "none, so any magnetic order is left out", "terminating_element": null, "segregated_element": null, "method": "Periodic cells of alternating semiconductor and contact, each with two interfaces and its own orientation of the contact, which takes the strain. The learned potential PET-MAD chose each cell's endings and arrangement. Our DFT code then relaxed all but the semiconductor's middle in r²SCAN (PAW, 480 eV). A barrier joins r²SCAN's Fermi level to the bulk's HSE06 band edges through the electrostatic potential in that middle, with spin–orbit coupling in the valence edge. It and the interface energy are means of the cell's two interfaces. The interface energy is against the bulk semiconductor and the strained contact, whose strain energy is the learned potential's, at the chemical potentials given, which are in the middle of any range that is left free, and against the pure element for any added atoms. That with no reservoir has each cell at the potentials that favour it least, of those that the two crystals allow. A relaxation has settled once its forces are under 0.12 eV/Å and the next step promises under 0.03 eV, or once they are under 0.35 eV/Å and two steps have gained under 0.03 eV.", "check_against_measurements": {"summary": "This method failed its comparison with measurements on such contacts. Against 47 published barriers of cleanly laid contacts on III–V crystals, nearly all pure metals and two on an antimony-covered face, it was 0.30 eV off (root mean square), and 0.19 eV too low on average. The difference between two contacts on one crystal was 0.22 eV off, which is worse than the 0.17 eV of predicting none, though the difference between two semiconductors under one metal did beat that. These compounds, the ordered alloys and interface energies are unchecked. So these values are this method's, and aren't known to be a real contact's.", "properties": {}}, "notes": ["every interface is clean and at 0 K; the search lets the outer 3 to 4 Å of each crystal mix, which for a reactive metal can take up most or all of the contact, as that may be only 11 Å thick", "the search is short and can miss the lowest arrangement, and the barriers have no image lowering or band bending", "the k-mesh is shifted to leave out the zone's centre, so states at a band's very edge aren't sampled; a negative barrier means that the Fermi level lies in the band, and its size is rough", "VASP supplied the band edges' small steps from the k-mesh to the true extrema, and the spin–orbit shift", "the comparison with measurements above has no II–VI crystal; in a separate one, electron barriers on ZnS, ZnTe and CdTe were nearly 0.4 eV too low"], "caution": "Some of these results are doubtful; see the notes after them.", "electron_barrier_eV": 1.85, "hole_barrier_eV": 0.56, "hse06_band_gap_eV": 2.41, "interface_energy_J_per_m2": 0.83, "interface_energy_with_no_reservoir_J_per_m2": 1.84, "values_are": "means over the cells", "cells_without_a_result": 0, "barrier_standard_error_eV": 0.24, "barrier_standard_error_is": "from these cells' scatter", "chemical_potentials_against_the_elements_eV": {"Be": -0.47, "Te": -0.47, "Nb": -0.42, "Al": -0.83, "C": -0.83}, "cells": [{"contact_face": "(0001)", "contact_strains_percent": [2.6, -3.8], "area_angstrom2": 90.6, "formula": "C33Al22Be53Nb66Te58", "electron_barrier_eV": 1.4, "hole_barrier_eV": 1.01, "interface_energy_J_per_m2": 0.88, "rough_electron_barriers_at_the_semiconductors_upper_and_lower_faces_from_the_field_in_its_middle_eV": [1.28, 1.52], "k_mesh": [4, 2, 1], "largest_force_eV_per_angstrom": 0.052, "relaxation_settled": true, "thickest_mixed_layer_angstrom": 0.0, "contact_atoms": 121, "contact_atoms_over_3.6_angstrom_from_the_semiconductors": 93, "structure_from_the_learned_potential": {"lattice_angstrom": [[8.005, 0.0, 0.0], [0.0, 11.32, 0.0], [1.088, -4.33, 47.74]], "species": ["Nb", "Nb", "Nb", "Nb", "Nb", "Nb", "Nb", "Nb", "Nb", "Nb", "Nb", "C", "C", "C", "C", "C", "C", "C", "C", "C", "C", "C", "Nb", "Nb", "Nb", "Nb", "Nb", "Nb", "Nb", "Nb", "Nb", "Nb", "Nb", "Te", "Be", "Te", "Be", "Te", "Te", "Te", "Te", "Te", "Te", "Be", "Be", "Te", "Be", "Be", "Te", "Be", "Te", "Te", "Be", "Be", "Te", "Be", "Be", "Be", "Be", "Be", "Te", "Te", "Te", "Te", "Te", "Te", "Te", "Te", "Be", "Be", "Be", "Be", "Te", "Te", "Te", "Te", "Be", "Be", "Be", "Be", "Te", "Te", "Te", "Te", "Be", "Be", "Be", "Be", "Te", "Te", "Te", "Te", "Be", "Be", "Be", "Be", "Te", "Te", "Te", "Te", "Be", "Be", "Be", "Be", "Te", "Te", "Te", "Te", "Be", "Be", "Be", "Be", "Te", "Te", "Te", "Te", "Be", "Be", "Be", "Be", "Te", "Te", "Be", "Te", "Be", "Te", "Be", "Be", "Be", "Be", "Be", "Be", "Te", "Te", "Te", "Te", "Te", "Te", "Te", "Be", "Be", "Te", "Te", "Be", "Nb", "Nb", "Nb", "Nb", "Nb", "Nb", "Nb", "Nb", "Nb", "Nb", "Nb", "C", "C", "C", "C", "C", "C", "C", "C", "C", "C", "C", "Nb", "Nb", "Nb", "Nb", "Nb", "Nb", "Nb", "Nb", "Nb", "Nb", "Nb", "Al", "Al", "Al", "Al", "Al", "Al", "Al", "Al", "Al", "Al", "Al", "Nb", "Nb", "Nb", "Nb", "Nb", "Nb", "Nb", "Nb", "Nb", "Nb", "Nb", "C", "C", "C", "C", "C", "C", "C", "C", "C", "C", "C", "Nb", "Nb", "Nb", "Nb", "Nb", "Nb", "Nb", "Nb", "Nb", "Nb", "Nb", "Al", "Al", "Al", "Al", "Al", "Al", "Al", "Al", "Al", "Al", "Al"], "cartesian_positions_angstrom": [[1.114, 9.888, -19.172], [4.021, 10.906, -19.173], [6.204, 8.833, -19.162], [6.933, 0.635, -19.151], [1.843, 1.67, -19.131], [4.748, 2.689, -19.108], [3.299, 7.788, -19.113], [5.496, 5.739, -19.1], [0.374, 6.775, -19.098], [2.564, 4.741, -19.078], [7.664, 3.699, -19.067], [2.806, 9.535, -17.937], [0.65, 0.314, -17.913], [5.754, 10.562, -17.912], [3.552, 1.306, -17.881], [7.936, 8.529, -17.888], [6.46, 2.306, -17.86], [5.01, 7.469, -17.86], [4.295, 4.404, -17.83], [2.076, 6.459, -17.815], [1.365, 3.374, -17.788], [7.19, 5.386, -17.785], [7.485, 10.234, -16.724], [5.249, 0.93, -16.669], [4.528, 9.257, -16.696], [2.373, 11.252, -16.664], [6.701, 7.17, -16.654], [1.66, 8.208, -16.626], [3.07, 3.022, -16.608], [0.916, 5.129, -16.557], [3.817, 6.096, -16.559], [0.181, 1.962, -16.546], [5.967, 3.974, -16.542], [6.302, 9.074, -14.573], [3.667, 10.597, -14.558], [5.874, 5.757, -14.429], [3.565, 4.694, -14.425], [6.318, 1.975, -14.376], [2.07, 1.557, -14.382], [1.986, 6.677, -14.311], [3.956, 10.019, -12.105], [3.922, 4.057, -12.048], [0.03, 4.24, -12.004], [6.082, 2.872, -11.926], [6.111, 8.854, -11.903], [0.119, 10.15, -11.93], [1.894, 2.827, -11.736], [1.97, 8.752, -11.639], [6.015, 7.099, -10.166], [4.021, 5.664, -10.111], [2.011, 7.041, -10.014], [6.01, 1.394, -10.004], [7.998, 5.631, -10.037], [3.996, 11.358, -9.99], [1.996, 1.386, -9.877], [0.014, 11.318, -9.86], [5.997, 8.444, -8.045], [6.0, 2.838, -8.005], [2.012, 8.476, -7.99], [2.012, 2.887, -7.956], [4.023, 4.284, -8.045], [4.014, 9.886, -8.028], [7.995, 4.266, -8.0], [7.997, 9.855, -7.952], [6.004, 7.075, -6.004], [6.004, 1.415, -6.004], [2.001, 7.075, -6.004], [2.001, 1.415, -6.004], [0.0, 0.0, -6.004], [0.0, 5.66, -6.004], [4.002, 0.0, -6.004], [4.002, 5.66, -6.004], [0.0, 9.905, -4.002], [0.0, 4.245, -4.002], [4.002, 9.905, -4.002], [4.002, 4.245, -4.002], [2.001, 2.83, -4.002], [2.001, 8.49, -4.002], [6.004, 2.83, -4.002], [6.004, 8.49, -4.002], [2.001, 1.415, -2.001], [2.001, 7.075, -2.001], [6.004, 1.415, -2.001], [6.004, 7.075, -2.001], [4.002, 5.66, -2.001], [4.002, 0.0, -2.001], [0.0, 5.66, -2.001], [0.0, 0.0, -2.001], [4.002, 4.245, 0.0], [4.002, 9.905, 0.0], [0.0, 4.245, 0.0], [0.0, 9.905, 0.0], [6.004, 8.49, 0.0], [6.004, 2.83, 0.0], [2.001, 8.49, 0.0], [2.001, 2.83, 0.0], [6.004, 7.075, 2.001], [6.004, 1.415, 2.001], [2.001, 7.075, 2.001], [2.001, 1.415, 2.001], [0.0, 0.0, 2.001], [0.0, 5.66, 2.001], [4.002, 0.0, 2.001], [4.002, 5.66, 2.001], [0.0, 9.905, 4.002], [0.0, 4.245, 4.002], [4.002, 9.905, 4.002], [4.002, 4.245, 4.002], [2.001, 2.83, 4.002], [2.001, 8.49, 4.002], [6.004, 2.83, 4.002], [6.004, 8.49, 4.002], [2.001, 1.415, 6.004], [2.001, 7.075, 6.004], [6.004, 1.415, 6.004], [6.004, 7.075, 6.004], [4.002, 5.66, 6.004], [4.002, 0.0, 6.004], [0.0, 5.66, 6.004], [0.0, 0.0, 6.004], [4.009, 9.848, 7.908], [8.004, 9.881, 7.961], [2.011, 8.537, 7.921], [3.994, 4.245, 8.07], [6.009, 8.512, 7.952], [7.992, 4.244, 8.107], [5.974, 2.784, 8.03], [1.996, 2.835, 8.059], [4.004, 11.268, 9.778], [7.883, 11.383, 9.805], [0.053, 5.931, 9.875], [4.018, 5.77, 9.964], [2.091, 7.253, 9.964], [5.879, 1.338, 9.974], [5.978, 7.195, 10.008], [2.021, 1.247, 10.071], [7.834, 9.755, 12.11], [3.93, 10.004, 12.278], [4.177, 4.994, 12.341], [1.73, 8.082, 12.321], [5.994, 8.092, 12.36], [0.322, 5.712, 12.379], [7.786, 2.434, 12.547], [2.257, 1.457, 12.542], [0.04, 7.652, 14.434], [2.247, 5.597, 14.454], [5.838, 9.679, 14.455], [5.113, 6.575, 14.538], [3.652, 0.407, 14.579], [7.312, 4.454, 14.595], [4.343, 3.428, 14.603], [0.73, 10.746, 14.598], [2.934, 8.67, 14.582], [6.517, 1.422, 14.714], [1.491, 2.413, 14.733], [6.836, 6.261, 15.728], [4.661, 8.302, 15.759], [7.558, 9.342, 15.767], [1.72, 7.262, 15.76], [3.923, 5.194, 15.794], [1.01, 4.22, 15.804], [2.44, 10.366, 15.818], [6.077, 3.132, 15.873], [5.351, 11.338, 15.874], [0.25, 1.088, 15.891], [3.205, 2.107, 15.926], [6.374, 7.968, 17.004], [3.447, 6.925, 17.024], [0.528, 5.929, 17.029], [1.255, 8.969, 17.04], [5.641, 4.886, 17.05], [2.713, 3.882, 17.077], [4.17, 9.989, 17.072], [7.079, 11.005, 17.099], [1.99, 0.733, 17.132], [7.812, 2.825, 17.135], [4.888, 1.763, 17.141], [2.963, 8.623, 19.324], [0.056, 7.617, 19.32], [5.161, 6.608, 19.312], [3.707, 0.376, 19.35], [0.785, 10.661, 19.342], [5.878, 9.636, 19.33], [4.441, 3.543, 19.335], [1.543, 2.498, 19.348], [6.63, 1.433, 19.35], [2.242, 5.593, 19.324], [7.347, 4.576, 19.334], [1.263, 8.979, 21.594], [6.357, 7.955, 21.597], [3.447, 6.931, 21.595], [1.99, 0.752, 21.582], [7.084, 11.038, 21.584], [4.174, 10.006, 21.589], [2.72, 3.854, 21.587], [7.814, 2.821, 21.586], [4.902, 1.786, 21.58], [0.536, 5.908, 21.597], [5.63, 4.882, 21.592], [2.46, 10.358, 22.838], [7.554, 9.327, 22.846], [4.644, 8.297, 22.853], [3.188, 2.124, 22.83], [0.276, 1.096, 22.83], [5.37, 11.387, 22.832], [3.918, 5.213, 22.852], [1.006, 4.183, 22.846], [6.099, 3.153, 22.837], [1.736, 7.269, 22.857], [6.829, 6.24, 22.857], [2.933, 8.648, 24.099], [0.023, 7.616, 24.102], [5.117, 6.582, 24.102], [3.661, 0.407, 24.087], [0.75, 10.702, 24.089], [5.844, 9.676, 24.094], [4.388, 3.485, 24.09], [1.48, 2.458, 24.088], [6.572, 1.431, 24.087], [2.207, 5.548, 24.101], [7.299, 4.516, 24.096], [1.221, 9.008, 26.352], [6.313, 7.977, 26.343], [3.394, 6.938, 26.34], [1.947, 0.732, 26.365], [7.052, 11.036, 26.361], [4.132, 10.032, 26.357], [2.668, 3.796, 26.352], [7.769, 2.766, 26.348], [4.858, 1.748, 26.358], [0.479, 5.886, 26.335], [5.565, 4.829, 26.341]]}, "structure_relaxed_in_r2scan": {"lattice_angstrom": [[8.005, 0.0, 0.0], [0.0, 11.32, 0.0], [1.136, -4.326, 47.693]], "species": ["Nb", "Nb", "Nb", "Nb", "Nb", "Nb", "Nb", "Nb", "Nb", "Nb", "Nb", "C", "C", "C", "C", "C", "C", "C", "C", "C", "C", "C", "Nb", "Nb", "Nb", "Nb", "Nb", "Nb", "Nb", "Nb", "Nb", "Nb", "Nb", "Te", "Be", "Te", "Be", "Te", "Te", "Te", "Te", "Te", "Te", "Be", "Be", "Te", "Be", "Be", "Te", "Be", "Te", "Te", "Be", "Be", "Te", "Be", "Be", "Be", "Be", "Be", "Te", "Te", "Te", "Te", "Te", "Te", "Te", "Te", "Be", "Be", "Be", "Be", "Te", "Te", "Te", "Te", "Be", "Be", "Be", "Be", "Te", "Te", "Te", "Te", "Be", "Be", "Be", "Be", "Te", "Te", "Te", "Te", "Be", "Be", "Be", "Be", "Te", "Te", "Te", "Te", "Be", "Be", "Be", "Be", "Te", "Te", "Te", "Te", "Be", "Be", "Be", "Be", "Te", "Te", "Te", "Te", "Be", "Be", "Be", "Be", "Te", "Te", "Be", "Te", "Be", "Te", "Be", "Be", "Be", "Be", "Be", "Be", "Te", "Te", "Te", "Te", "Te", "Te", "Te", "Be", "Be", "Te", "Te", "Be", "Nb", "Nb", "Nb", "Nb", "Nb", "Nb", "Nb", "Nb", "Nb", "Nb", "Nb", "C", "C", "C", "C", "C", "C", "C", "C", "C", "C", "C", "Nb", "Nb", "Nb", "Nb", "Nb", "Nb", "Nb", "Nb", "Nb", "Nb", "Nb", "Al", "Al", "Al", "Al", "Al", "Al", "Al", "Al", "Al", "Al", "Al", "Nb", "Nb", "Nb", "Nb", "Nb", "Nb", "Nb", "Nb", "Nb", "Nb", "Nb", "C", "C", "C", "C", "C", "C", "C", "C", "C", "C", "C", "Nb", "Nb", "Nb", "Nb", "Nb", "Nb", "Nb", "Nb", "Nb", "Nb", "Nb", "Al", "Al", "Al", "Al", "Al", "Al", "Al", "Al", "Al", "Al", "Al"], "cartesian_positions_angstrom": [[1.096, 9.877, -19.145], [3.992, 10.894, -19.125], [6.188, 8.831, -19.147], [6.923, 0.612, -19.118], [1.818, 1.645, -19.107], [4.723, 2.664, -19.091], [3.268, 7.788, -19.084], [5.465, 5.726, -19.089], [0.355, 6.768, -19.089], [2.54, 4.72, -19.067], [7.647, 3.674, -19.062], [2.794, 9.547, -17.889], [0.631, 0.29, -17.875], [5.717, 10.547, -17.871], [3.527, 1.289, -17.842], [7.905, 8.508, -17.879], [6.447, 2.308, -17.847], [4.986, 7.456, -17.863], [4.266, 4.386, -17.812], [2.06, 6.44, -17.802], [1.344, 3.361, -17.79], [7.184, 5.386, -17.816], [7.462, 10.219, -16.71], [5.249, 0.949, -16.639], [4.5, 9.226, -16.673], [2.334, 11.255, -16.597], [6.662, 7.155, -16.654], [1.624, 8.2, -16.619], [3.041, 3.024, -16.604], [0.882, 5.124, -16.543], [3.806, 6.092, -16.556], [0.168, 1.959, -16.545], [5.974, 3.993, -16.551], [6.308, 9.026, -14.53], [3.748, 10.605, -14.554], [5.916, 5.732, -14.418], [3.47, 4.64, -14.43], [6.269, 1.981, -14.344], [2.058, 1.659, -14.34], [1.953, 6.651, -14.288], [3.984, 10.034, -12.078], [3.918, 4.09, -12.029], [0.026, 4.236, -11.973], [6.068, 2.879, -11.951], [6.129, 8.852, -11.916], [0.14, 10.156, -11.926], [1.905, 2.778, -11.86], [1.998, 8.742, -11.675], [6.023, 7.106, -10.152], [4.019, 5.671, -10.102], [2.01, 7.054, -10.009], [6.017, 1.401, -10.0], [8.002, 5.631, -10.028], [3.998, 11.365, -9.98], [2.001, 1.406, -9.905], [0.029, 11.33, -9.866], [6.0, 8.455, -8.047], [6.006, 2.841, -8.012], [2.013, 8.482, -7.996], [2.018, 2.881, -7.978], [4.025, 4.284, -8.038], [4.013, 9.892, -8.018], [8.001, 4.267, -7.99], [8.0, 9.867, -7.953], [6.004, 7.075, -6.004], [6.004, 1.415, -6.004], [2.001, 7.075, -6.004], [2.001, 1.415, -6.004], [0.0, 0.0, -6.004], [0.0, 5.66, -6.004], [4.002, 0.0, -6.004], [4.002, 5.66, -6.004], [0.0, 9.905, -4.002], [0.0, 4.245, -4.002], [4.002, 9.905, -4.002], [4.002, 4.245, -4.002], [2.001, 2.83, -4.002], [2.001, 8.49, -4.002], [6.004, 2.83, -4.002], [6.004, 8.49, -4.002], [2.001, 1.415, -2.001], [2.001, 7.075, -2.001], [6.004, 1.415, -2.001], [6.004, 7.075, -2.001], [4.002, 5.66, -2.001], [4.002, 0.0, -2.001], [0.0, 5.66, -2.001], [0.0, 0.0, -2.001], [4.002, 4.245, 0.0], [4.002, 9.905, 0.0], [0.0, 4.245, 0.0], [0.0, 9.905, 0.0], [6.004, 8.49, 0.0], [6.004, 2.83, 0.0], [2.001, 8.49, 0.0], [2.001, 2.83, 0.0], [6.004, 7.075, 2.001], [6.004, 1.415, 2.001], [2.001, 7.075, 2.001], [2.001, 1.415, 2.001], [0.0, 0.0, 2.001], [0.0, 5.66, 2.001], [4.002, 0.0, 2.001], [4.002, 5.66, 2.001], [0.0, 9.905, 4.002], [0.0, 4.245, 4.002], [4.002, 9.905, 4.002], [4.002, 4.245, 4.002], [2.001, 2.83, 4.002], [2.001, 8.49, 4.002], [6.004, 2.83, 4.002], [6.004, 8.49, 4.002], [2.001, 1.415, 6.004], [2.001, 7.075, 6.004], [6.004, 1.415, 6.004], [6.004, 7.075, 6.004], [4.002, 5.66, 6.004], [4.002, 0.0, 6.004], [0.0, 5.66, 6.004], [0.0, 0.0, 6.004], [3.995, 9.864, 7.916], [7.988, 9.905, 7.966], [1.991, 8.548, 7.921], [3.984, 4.25, 8.064], [6.0, 8.524, 7.949], [7.983, 4.24, 8.101], [5.962, 2.779, 8.037], [1.99, 2.825, 8.07], [3.982, 11.254, 9.831], [7.851, 11.336, 9.902], [0.028, 5.915, 9.891], [3.996, 5.786, 9.967], [2.052, 7.257, 9.948], [5.859, 1.356, 9.97], [5.966, 7.212, 9.992], [1.993, 1.251, 10.06], [7.842, 9.826, 12.092], [3.897, 10.119, 12.286], [4.146, 5.015, 12.317], [1.712, 8.109, 12.305], [6.033, 8.013, 12.389], [0.262, 5.741, 12.392], [7.769, 2.513, 12.53], [2.369, 1.481, 12.534], [0.086, 7.645, 14.482], [2.232, 5.577, 14.503], [5.84, 9.684, 14.444], [5.148, 6.535, 14.518], [3.687, 0.399, 14.576], [7.346, 4.438, 14.634], [4.38, 3.433, 14.571], [0.761, 10.701, 14.616], [2.972, 8.648, 14.561], [6.556, 1.401, 14.708], [1.531, 2.428, 14.697], [6.867, 6.257, 15.746], [4.694, 8.288, 15.745], [7.577, 9.323, 15.772], [1.767, 7.263, 15.77], [3.942, 5.171, 15.784], [1.037, 4.202, 15.837], [2.494, 10.348, 15.808], [6.112, 3.122, 15.859], [5.38, 11.335, 15.856], [0.306, 1.077, 15.857], [3.233, 2.101, 15.897], [6.392, 7.965, 17.004], [3.488, 6.927, 17.021], [0.557, 5.93, 17.046], [1.3, 8.972, 17.045], [5.672, 4.878, 17.045], [2.751, 3.866, 17.072], [4.21, 9.986, 17.069], [7.098, 11.006, 17.082], [2.031, 0.737, 17.114], [7.838, 2.809, 17.134], [4.924, 1.764, 17.132], [3.035, 8.625, 19.312], [0.121, 7.621, 19.315], [5.233, 6.614, 19.304], [3.781, 0.377, 19.339], [0.867, 10.677, 19.328], [5.947, 9.648, 19.324], [4.52, 3.531, 19.327], [1.617, 2.487, 19.339], [6.701, 1.427, 19.342], [2.325, 5.589, 19.315], [7.419, 4.57, 19.325], [1.291, 8.975, 21.578], [6.387, 7.95, 21.584], [3.476, 6.925, 21.582], [2.014, 0.746, 21.572], [7.111, 11.033, 21.576], [4.197, 10.003, 21.578], [2.746, 3.844, 21.579], [7.84, 2.812, 21.573], [4.925, 1.777, 21.57], [0.568, 5.898, 21.581], [5.659, 4.871, 21.579], [2.485, 10.346, 22.828], [7.581, 9.317, 22.833], [4.672, 8.287, 22.836], [3.211, 2.112, 22.82], [0.299, 1.085, 22.823], [5.394, 11.375, 22.823], [3.945, 5.203, 22.835], [1.032, 4.172, 22.832], [6.124, 3.142, 22.823], [1.762, 7.259, 22.838], [6.856, 6.23, 22.837], [2.957, 8.63, 24.084], [0.047, 7.598, 24.086], [5.14, 6.565, 24.089], [3.68, 0.393, 24.078], [0.77, 10.686, 24.08], [5.865, 9.659, 24.084], [4.41, 3.472, 24.075], [1.498, 2.446, 24.081], [6.589, 1.419, 24.079], [2.23, 5.536, 24.087], [7.322, 4.503, 24.084], [1.204, 8.974, 26.333], [6.285, 7.943, 26.335], [3.374, 6.926, 26.325], [1.929, 0.714, 26.353], [7.029, 11.014, 26.344], [4.115, 10.006, 26.343], [2.654, 3.796, 26.334], [7.746, 2.759, 26.332], [4.831, 1.742, 26.345], [0.458, 5.872, 26.32], [5.541, 4.815, 26.328]]}}, {"contact_face": "(0001)", "contact_strains_percent": [5.2, -3.3], "area_angstrom2": 68.0, "formula": "C32Al24Be39Nb64Te44", "electron_barrier_eV": 2.21, "hole_barrier_eV": 0.2, "interface_energy_J_per_m2": 0.77, "rough_electron_barriers_at_the_semiconductors_upper_and_lower_faces_from_the_field_in_its_middle_eV": [2.47, 1.95], "k_mesh": [6, 2, 1], "largest_force_eV_per_angstrom": 0.067, "relaxation_settled": true, "thickest_mixed_layer_angstrom": 0.0, "contact_atoms": 120, "contact_atoms_over_3.6_angstrom_from_the_semiconductors": 98, "structure_from_the_learned_potential": {"lattice_angstrom": [[0.0, 5.66, 0.0], [-12.007, 0.0, 0.0], [-0.206, -2.61, 55.755]], "species": ["Nb", "Nb", "Nb", "Nb", "Nb", "Nb", "Nb", "Nb", "C", "C", "C", "C", "C", "C", "C", "C", "Nb", "Nb", "Nb", "Nb", "Nb", "Nb", "Nb", "Nb", "Be", "Te", "Te", "Te", "Te", "Te", "Te", "Be", "Be", "Be", "Te", "Te", "Te", "Be", "Be", "Be", "Be", "Be", "Be", "Te", "Te", "Te", "Te", "Te", "Te", "Be", "Be", "Be", "Te", "Te", "Te", "Be", "Be", "Be", "Te", "Te", "Te", "Be", "Be", "Be", "Te", "Te", "Te", "Be", "Be", "Be", "Te", "Te", "Te", "Be", "Be", "Be", "Te", "Te", "Te", "Be", "Be", "Be", "Te", "Te", "Te", "Be", "Be", "Be", "Te", "Te", "Te", "Be", "Be", "Be", "Be", "Be", "Be", "Te", "Te", "Te", "Te", "Te", "Te", "Te", "Te", "Be", "Be", "Nb", "Nb", "Nb", "Nb", "Nb", "Nb", "Nb", "Nb", "C", "C", "C", "C", "C", "C", "C", "C", "Nb", "Nb", "Nb", "Nb", "Nb", "Nb", "Nb", "Nb", "Al", "Al", "Al", "Al", "Al", "Al", "Al", "Al", "Nb", "Nb", "Nb", "Nb", "Nb", "Nb", "Nb", "Nb", "C", "C", "C", "C", "C", "C", "C", "C", "Nb", "Nb", "Nb", "Nb", "Nb", "Nb", "Nb", "Nb", "Al", "Al", "Al", "Al", "Al", "Al", "Al", "Al", "Nb", "Nb", "Nb", "Nb", "Nb", "Nb", "Nb", "Nb", "C", "C", "C", "C", "C", "C", "C", "C", "Nb", "Nb", "Nb", "Nb", "Nb", "Nb", "Nb", "Nb", "Al", "Al", "Al", "Al", "Al", "Al", "Al", "Al"], "cartesian_positions_angstrom": [[-5.97, 4.148, -18.815], [-9.006, 4.168, -18.809], [-7.48, 1.356, -18.804], [-2.976, 4.165, -18.793], [-4.462, 1.336, -18.796], [-1.462, 1.337, -18.783], [-10.505, 1.348, -18.777], [-11.987, 4.191, -18.75], [-7.476, 5.103, -17.634], [-5.964, 2.298, -17.574], [-4.501, 5.092, -17.569], [-8.967, 2.331, -17.559], [-2.976, 2.295, -17.534], [-1.48, 5.166, -17.532], [-10.509, 5.139, -17.53], [-11.98, 2.314, -17.493], [-8.981, 0.397, -16.433], [-3.004, 0.394, -16.381], [-6.016, 0.406, -16.374], [-1.506, 3.273, -16.363], [-10.409, 3.248, -16.328], [-4.499, 3.229, -16.312], [-7.444, 3.305, -16.313], [0.012, 0.507, -16.239], [-8.262, 5.014, -14.294], [-5.995, 2.038, -14.166], [-1.868, 1.574, -14.167], [-10.146, 1.368, -14.111], [-0.003, 4.291, -12.082], [-3.964, 4.366, -12.074], [-8.022, 4.258, -12.011], [-5.906, 2.988, -11.859], [-10.079, 2.923, -11.84], [-2.0, 2.986, -11.817], [-5.99, 1.416, -10.018], [-1.989, 1.4, -9.995], [-10.02, 1.403, -9.984], [-0.005, 5.615, -10.039], [-3.98, 5.642, -10.023], [-8.012, 5.71, -10.0], [-5.995, 2.83, -8.006], [-1.998, 2.825, -8.002], [-10.012, 2.84, -7.992], [-8.0, 4.25, -8.018], [-3.999, 4.243, -8.002], [-0.001, 4.245, -8.001], [-2.001, 1.415, -6.004], [-10.006, 1.415, -6.004], [-6.004, 1.415, -6.004], [0.0, 0.0, -6.004], [-8.005, 0.0, -6.004], [-4.002, 0.0, -6.004], [0.0, 4.245, -4.002], [-8.005, 4.245, -4.002], [-4.002, 4.245, -4.002], [-10.006, 2.83, -4.002], [-6.004, 2.83, -4.002], [-2.001, 2.83, -4.002], [-10.006, 1.415, -2.001], [-6.004, 1.415, -2.001], [-2.001, 1.415, -2.001], [-8.005, 0.0, -2.001], [-4.002, 0.0, -2.001], [0.0, 0.0, -2.001], [-8.005, 4.245, 0.0], [-4.002, 4.245, 0.0], [0.0, 4.245, 0.0], [-6.004, 2.83, 0.0], [-2.001, 2.83, 0.0], [-10.006, 2.83, 0.0], [-6.004, 1.415, 2.001], [-2.001, 1.415, 2.001], [-10.006, 1.415, 2.001], [-4.002, 0.0, 2.001], [0.0, 0.0, 2.001], [-8.005, 0.0, 2.001], [-4.002, 4.245, 4.002], [0.0, 4.245, 4.002], [-8.005, 4.245, 4.002], [-2.001, 2.83, 4.002], [-10.006, 2.83, 4.002], [-6.004, 2.83, 4.002], [-2.001, 1.415, 6.004], [-10.006, 1.415, 6.004], [-6.004, 1.415, 6.004], [0.0, 0.0, 6.004], [-8.005, 0.0, 6.004], [-4.002, 0.0, 6.004], [-4.006, 4.219, 7.983], [-8.018, 4.224, 7.988], [-0.004, 4.285, 8.03], [-6.014, 2.815, 8.049], [-1.97, 2.816, 8.062], [-10.052, 2.813, 8.068], [-4.013, 0.378, 9.506], [-8.027, 0.386, 9.514], [-0.009, 0.172, 9.994], [-6.015, 1.494, 10.107], [-2.046, 1.51, 10.113], [-9.99, 1.521, 10.132], [-0.098, 4.3, 11.944], [-3.477, 5.14, 13.892], [-8.773, 5.114, 13.885], [-0.182, 1.671, 13.964], [-6.162, 1.931, 14.056], [-1.125, 4.671, 14.076], [-11.001, 4.322, 14.081], [-10.662, 0.576, 16.097], [-1.706, 0.606, 16.123], [-4.684, 0.679, 16.171], [-3.168, 3.525, 16.179], [-7.668, 0.693, 16.178], [-0.169, 3.445, 16.19], [-9.203, 3.528, 16.188], [-6.18, 3.523, 16.252], [-0.178, 5.375, 17.368], [-10.671, 2.484, 17.372], [-1.699, 2.499, 17.379], [-4.687, 2.552, 17.392], [-7.675, 2.554, 17.396], [-3.188, 5.328, 17.408], [-9.175, 5.336, 17.404], [-6.182, 5.424, 17.43], [-9.185, 1.553, 18.606], [-3.185, 1.554, 18.613], [-0.178, 1.556, 18.615], [-1.668, 4.392, 18.627], [-10.693, 4.396, 18.627], [-4.682, 4.416, 18.647], [-7.684, 4.414, 18.645], [-6.18, 1.594, 18.67], [-6.184, 3.447, 20.882], [-4.672, 0.597, 20.876], [-9.191, 3.41, 20.863], [-7.697, 0.598, 20.874], [-0.179, 3.408, 20.863], [-10.688, 0.594, 20.86], [-3.176, 3.41, 20.864], [-1.679, 0.592, 20.861], [-6.183, 1.568, 23.1], [-4.678, 4.396, 23.102], [-9.187, 1.563, 23.1], [-7.687, 4.396, 23.101], [-0.179, 1.562, 23.099], [-10.686, 4.392, 23.098], [-3.178, 1.563, 23.1], [-1.678, 4.392, 23.098], [-7.685, 2.52, 24.33], [-6.184, 5.351, 24.328], [-10.687, 2.52, 24.332], [-9.187, 5.35, 24.331], [-1.68, 2.52, 24.332], [-0.18, 5.348, 24.331], [-4.682, 2.52, 24.33], [-3.18, 5.35, 24.332], [-6.182, 3.476, 25.56], [-4.681, 0.645, 25.56], [-9.184, 3.475, 25.56], [-7.683, 0.646, 25.56], [-0.178, 3.474, 25.561], [-10.685, 0.644, 25.56], [-3.18, 3.474, 25.56], [-1.679, 0.644, 25.56], [-6.188, 1.62, 27.794], [-4.688, 4.45, 27.794], [-9.188, 1.62, 27.794], [-7.688, 4.45, 27.794], [-0.183, 1.62, 27.794], [-10.688, 4.45, 27.794], [-3.186, 1.619, 27.794], [-1.685, 4.45, 27.794], [-6.189, 3.476, 30.028], [-4.688, 0.646, 30.027], [-9.189, 3.478, 30.027], [-7.689, 0.647, 30.028], [-0.184, 3.477, 30.025], [-10.69, 0.648, 30.026], [-3.187, 3.477, 30.025], [-1.686, 0.647, 30.025], [-7.69, 2.519, 31.262], [-6.188, 5.35, 31.262], [-10.691, 2.522, 31.258], [-9.191, 5.352, 31.261], [-1.686, 2.522, 31.256], [-0.185, 5.352, 31.256], [-4.687, 2.518, 31.259], [-3.186, 5.35, 31.258], [-6.186, 1.564, 32.492], [-4.684, 4.392, 32.486], [-9.193, 1.566, 32.491], [-7.69, 4.394, 32.489], [-0.185, 1.565, 32.488], [-10.693, 4.395, 32.487], [-3.182, 1.564, 32.487], [-1.683, 4.395, 32.487], [-6.183, 3.42, 34.719], [-4.673, 0.571, 34.713], [-9.201, 3.432, 34.722], [-7.698, 0.581, 34.713], [-0.184, 3.413, 34.728], [-10.713, 0.59, 34.723], [-3.176, 3.413, 34.723], [-1.676, 0.598, 34.724]]}, "structure_relaxed_in_r2scan": {"lattice_angstrom": [[0.0, 5.66, 0.0], [-12.007, 0.0, 0.0], [-0.151, -2.521, 55.737]], "species": ["Nb", "Nb", "Nb", "Nb", "Nb", "Nb", "Nb", "Nb", "C", "C", "C", "C", "C", "C", "C", "C", "Nb", "Nb", "Nb", "Nb", "Nb", "Nb", "Nb", "Nb", "Be", "Te", "Te", "Te", "Te", "Te", "Te", "Be", "Be", "Be", "Te", "Te", "Te", "Be", "Be", "Be", "Be", "Be", "Be", "Te", "Te", "Te", "Te", "Te", "Te", "Be", "Be", "Be", "Te", "Te", "Te", "Be", "Be", "Be", "Te", "Te", "Te", "Be", "Be", "Be", "Te", "Te", "Te", "Be", "Be", "Be", "Te", "Te", "Te", "Be", "Be", "Be", "Te", "Te", "Te", "Be", "Be", "Be", "Te", "Te", "Te", "Be", "Be", "Be", "Te", "Te", "Te", "Be", "Be", "Be", "Be", "Be", "Be", "Te", "Te", "Te", "Te", "Te", "Te", "Te", "Te", "Be", "Be", "Nb", "Nb", "Nb", "Nb", "Nb", "Nb", "Nb", "Nb", "C", "C", "C", "C", "C", "C", "C", "C", "Nb", "Nb", "Nb", "Nb", "Nb", "Nb", "Nb", "Nb", "Al", "Al", "Al", "Al", "Al", "Al", "Al", "Al", "Nb", "Nb", "Nb", "Nb", "Nb", "Nb", "Nb", "Nb", "C", "C", "C", "C", "C", "C", "C", "C", "Nb", "Nb", "Nb", "Nb", "Nb", "Nb", "Nb", "Nb", "Al", "Al", "Al", "Al", "Al", "Al", "Al", "Al", "Nb", "Nb", "Nb", "Nb", "Nb", "Nb", "Nb", "Nb", "C", "C", "C", "C", "C", "C", "C", "C", "Nb", "Nb", "Nb", "Nb", "Nb", "Nb", "Nb", "Nb", "Al", "Al", "Al", "Al", "Al", "Al", "Al", "Al"], "cartesian_positions_angstrom": [[-6.036, 4.056, -18.783], [-9.036, 4.083, -18.821], [-7.533, 1.28, -18.843], [-3.045, 4.06, -18.785], [-4.537, 1.258, -18.808], [-1.52, 1.258, -18.781], [-10.543, 1.277, -18.825], [-12.046, 4.088, -18.759], [-7.526, 5.023, -17.606], [-6.051, 2.197, -17.534], [-4.561, 5.004, -17.533], [-9.025, 2.212, -17.561], [-3.041, 2.184, -17.504], [-1.538, 5.1, -17.556], [-10.535, 5.094, -17.598], [-12.031, 2.21, -17.467], [-9.01, 0.308, -16.422], [-3.047, 0.283, -16.382], [-6.07, 0.32, -16.368], [-1.571, 3.221, -16.371], [-10.48, 3.216, -16.394], [-4.574, 3.11, -16.297], [-7.557, 3.199, -16.25], [-0.004, 0.375, -16.285], [-7.736, 5.432, -14.227], [-6.089, 1.965, -14.093], [-1.867, 1.486, -14.183], [-10.153, 1.406, -14.164], [0.017, 4.329, -12.09], [-3.94, 4.367, -12.09], [-7.974, 4.346, -12.032], [-5.902, 3.036, -11.81], [-10.039, 2.996, -11.855], [-1.97, 3.021, -11.787], [-5.966, 1.437, -10.004], [-1.972, 1.414, -9.998], [-9.993, 1.443, -10.01], [0.021, 5.639, -10.033], [-3.959, 5.651, -10.028], [-7.987, 5.735, -9.991], [-5.984, 2.845, -7.99], [-1.986, 2.837, -7.994], [-10.001, 2.851, -7.989], [-7.992, 4.263, -8.024], [-3.987, 4.255, -8.008], [0.012, 4.259, -8.006], [-2.001, 1.415, -6.004], [-10.006, 1.415, -6.004], [-6.004, 1.415, -6.004], [0.0, 0.0, -6.004], [-8.005, 0.0, -6.004], [-4.002, 0.0, -6.004], [0.0, 4.245, -4.002], [-8.005, 4.245, -4.002], [-4.002, 4.245, -4.002], [-10.006, 2.83, -4.002], [-6.004, 2.83, -4.002], [-2.001, 2.83, -4.002], [-10.006, 1.415, -2.001], [-6.004, 1.415, -2.001], [-2.001, 1.415, -2.001], [-8.005, 0.0, -2.001], [-4.002, 0.0, -2.001], [0.0, 0.0, -2.001], [-8.005, 4.245, 0.0], [-4.002, 4.245, 0.0], [0.0, 4.245, 0.0], [-6.004, 2.83, 0.0], [-2.001, 2.83, 0.0], [-10.006, 2.83, 0.0], [-6.004, 1.415, 2.001], [-2.001, 1.415, 2.001], [-10.006, 1.415, 2.001], [-4.002, 0.0, 2.001], [0.0, 0.0, 2.001], [-8.005, 0.0, 2.001], [-4.002, 4.245, 4.002], [0.0, 4.245, 4.002], [-8.005, 4.245, 4.002], [-2.001, 2.83, 4.002], [-10.006, 2.83, 4.002], [-6.004, 2.83, 4.002], [-2.001, 1.415, 6.004], [-10.006, 1.415, 6.004], [-6.004, 1.415, 6.004], [0.0, 0.0, 6.004], [-8.005, 0.0, 6.004], [-4.002, 0.0, 6.004], [-3.996, 4.214, 7.984], [-8.01, 4.22, 7.988], [0.003, 4.264, 8.02], [-6.004, 2.82, 8.031], [-1.969, 2.812, 8.047], [-10.034, 2.812, 8.049], [-3.998, 0.37, 9.501], [-8.009, 0.378, 9.507], [0.009, 0.17, 9.915], [-6.0, 1.49, 10.101], [-2.025, 1.502, 10.107], [-9.98, 1.515, 10.12], [-0.055, 4.335, 11.97], [-3.488, 5.112, 13.909], [-8.705, 5.032, 13.914], [-0.161, 1.71, 13.951], [-6.16, 1.876, 14.059], [-1.114, 4.643, 14.082], [-10.963, 4.237, 14.102], [-10.677, 0.598, 16.112], [-1.695, 0.618, 16.127], [-4.658, 0.667, 16.206], [-3.164, 3.499, 16.208], [-7.72, 0.684, 16.219], [-0.175, 3.435, 16.208], [-9.221, 3.487, 16.23], [-6.205, 3.504, 16.204], [-0.181, 5.34, 17.379], [-10.693, 2.501, 17.418], [-1.692, 2.509, 17.41], [-4.692, 2.565, 17.388], [-7.687, 2.561, 17.411], [-3.175, 5.298, 17.421], [-9.205, 5.312, 17.432], [-6.192, 5.392, 17.388], [-9.202, 1.564, 18.64], [-3.182, 1.556, 18.622], [-0.184, 1.553, 18.651], [-1.664, 4.4, 18.677], [-10.709, 4.406, 18.688], [-4.695, 4.402, 18.653], [-7.689, 4.406, 18.666], [-6.191, 1.583, 18.647], [-6.19, 3.368, 20.889], [-4.682, 0.557, 20.877], [-9.192, 3.367, 20.873], [-7.687, 0.559, 20.88], [-0.182, 3.352, 20.883], [-10.69, 0.553, 20.877], [-3.187, 3.365, 20.864], [-1.695, 0.553, 20.874], [-6.187, 1.576, 23.093], [-4.687, 4.407, 23.084], [-9.188, 1.575, 23.094], [-7.689, 4.407, 23.086], [-0.186, 1.57, 23.09], [-10.69, 4.404, 23.083], [-3.188, 1.576, 23.091], [-1.69, 4.405, 23.082], [-7.688, 2.524, 24.338], [-6.188, 5.352, 24.336], [-10.692, 2.524, 24.334], [-9.19, 5.353, 24.335], [-1.684, 2.524, 24.333], [-0.186, 5.352, 24.332], [-4.687, 2.525, 24.336], [-3.187, 5.354, 24.334], [-6.187, 3.472, 25.584], [-4.687, 0.64, 25.585], [-9.188, 3.469, 25.582], [-7.688, 0.638, 25.586], [-0.184, 3.47, 25.578], [-10.69, 0.637, 25.582], [-3.188, 3.471, 25.581], [-1.686, 0.639, 25.582], [-6.188, 1.675, 27.796], [-4.686, 4.5, 27.795], [-9.189, 1.674, 27.794], [-7.688, 4.499, 27.795], [-0.184, 1.674, 27.792], [-10.691, 4.499, 27.793], [-3.186, 1.674, 27.793], [-1.686, 4.5, 27.792], [-6.186, 3.47, 30.011], [-4.683, 0.639, 30.008], [-9.191, 3.469, 30.009], [-7.688, 0.638, 30.009], [-0.185, 3.47, 30.005], [-10.692, 0.638, 30.006], [-3.184, 3.47, 30.007], [-1.685, 0.64, 30.004], [-7.688, 2.523, 31.254], [-6.185, 5.353, 31.255], [-10.691, 2.525, 31.251], [-9.19, 5.353, 31.256], [-1.687, 2.523, 31.251], [-0.185, 5.352, 31.252], [-4.685, 2.524, 31.255], [-3.185, 5.354, 31.254], [-6.184, 1.57, 32.495], [-4.682, 4.403, 32.505], [-9.192, 1.576, 32.495], [-7.686, 4.402, 32.502], [-0.187, 1.575, 32.491], [-10.693, 4.406, 32.503], [-3.182, 1.575, 32.502], [-1.685, 4.403, 32.499], [-6.182, 3.354, 34.715], [-4.687, 0.536, 34.71], [-9.19, 3.389, 34.705], [-7.692, 0.553, 34.697], [-0.195, 3.35, 34.713], [-10.705, 0.574, 34.702], [-3.176, 3.371, 34.721], [-1.679, 0.55, 34.708]]}}, {"contact_face": "(0001)", "contact_strains_percent": [5.2, 3.1], "area_angstrom2": 90.6, "formula": "C30Al20Be55Nb60Te60", "electron_barrier_eV": 1.94, "hole_barrier_eV": 0.47, "interface_energy_J_per_m2": 0.83, "rough_electron_barriers_at_the_semiconductors_upper_and_lower_faces_from_the_field_in_its_middle_eV": [1.56, 2.32], "k_mesh": [6, 2, 1], "largest_force_eV_per_angstrom": 0.077, "relaxation_settled": true, "thickest_mixed_layer_angstrom": 0.0, "contact_atoms": 110, "contact_atoms_over_3.6_angstrom_from_the_semiconductors": 83, "structure_from_the_learned_potential": {"lattice_angstrom": [[0.0, 5.66, 0.0], [-16.009, 0.0, 0.0], [3.865, 1.267, 48.389]], "species": ["Nb", "Nb", "Nb", "Nb", "Nb", "Nb", "Nb", "Nb", "Nb", "Nb", "C", "C", "C", "C", "C", "C", "C", "C", "C", "C", "Nb", "Nb", "Nb", "Nb", "Nb", "Nb", "Nb", "Nb", "Nb", "Nb", "Te", "Te", "Te", "Te", "Te", "Te", "Te", "Te", "Be", "Be", "Be", "Be", "Te", "Te", "Te", "Te", "Be", "Be", "Be", "Be", "Be", "Be", "Be", "Be", "Te", "Te", "Te", "Te", "Te", "Te", "Te", "Te", "Be", "Be", "Be", "Be", "Te", "Te", "Te", "Te", "Be", "Be", "Be", "Be", "Te", "Te", "Te", "Te", "Be", "Be", "Be", "Be", "Te", "Te", "Te", "Te", "Be", "Be", "Be", "Be", "Te", "Te", "Te", "Te", "Be", "Be", "Be", "Be", "Te", "Te", "Te", "Te", "Be", "Be", "Be", "Be", "Te", "Te", "Te", "Te", "Be", "Be", "Be", "Be", "Te", "Te", "Te", "Te", "Be", "Be", "Be", "Be", "Be", "Be", "Be", "Be", "Te", "Te", "Te", "Te", "Be", "Be", "Be", "Be", "Te", "Te", "Te", "Te", "Te", "Te", "Te", "Te", "Be", "Be", "Be", "Nb", "Nb", "Nb", "Nb", "Nb", "Nb", "Nb", "Nb", "Nb", "Nb", "C", "C", "C", "C", "C", "C", "C", "C", "C", "C", "Nb", "Nb", "Nb", "Nb", "Nb", "Nb", "Nb", "Nb", "Nb", "Nb", "Al", "Al", "Al", "Al", "Al", "Al", "Al", "Al", "Al", "Al", "Nb", "Nb", "Nb", "Nb", "Nb", "Nb", "Nb", "Nb", "Nb", "Nb", "C", "C", "C", "C", "C", "C", "C", "C", "C", "C", "Nb", "Nb", "Nb", "Nb", "Nb", "Nb", "Nb", "Nb", "Nb", "Nb", "Al", "Al", "Al", "Al", "Al", "Al", "Al", "Al", "Al", "Al"], "cartesian_positions_angstrom": [[-5.527, 4.945, -18.656], [-3.946, 2.096, -18.656], [-7.165, 2.079, -18.64], [-0.735, 2.085, -18.637], [-2.367, 4.951, -18.649], [-15.159, 4.886, -18.616], [-13.544, 2.057, -18.594], [-8.753, 4.874, -18.605], [-10.358, 2.057, -18.583], [-11.951, 4.85, -18.538], [-7.124, 3.956, -17.484], [-5.537, 1.142, -17.488], [-0.774, 3.974, -17.476], [-2.362, 1.141, -17.478], [-15.18, 1.122, -17.429], [-3.945, 4.051, -17.455], [-8.724, 1.115, -17.422], [-13.563, 3.905, -17.4], [-10.347, 3.898, -17.384], [-11.954, 1.092, -17.37], [-5.519, 3.03, -16.39], [-2.368, 3.024, -16.382], [-7.088, 0.16, -16.329], [-15.172, 3.008, -16.304], [-13.617, 0.158, -16.31], [-10.293, 0.158, -16.302], [-8.725, 2.995, -16.288], [-0.802, 0.178, -16.312], [-11.958, 2.908, -16.184], [-3.956, 0.3, -16.198], [-13.824, 1.844, -14.142], [-10.144, 1.85, -14.137], [-5.979, 1.499, -14.143], [-2.028, 1.458, -14.131], [-16.005, 4.319, -12.093], [-4.002, 4.292, -12.086], [-7.995, 4.334, -12.089], [-11.996, 4.428, -12.051], [-1.995, 2.985, -11.827], [-6.008, 2.991, -11.819], [-13.967, 3.063, -11.804], [-10.026, 3.064, -11.803], [-14.012, 1.436, -9.998], [-2.001, 1.401, -10.0], [-5.992, 1.401, -9.999], [-9.994, 1.437, -9.996], [-16.009, 5.648, -10.054], [-3.997, 5.626, -10.055], [-7.998, 5.655, -10.048], [-12.003, 5.695, -10.003], [-1.998, 2.833, -8.01], [-6.001, 2.833, -8.009], [-14.01, 2.844, -8.002], [-9.999, 2.845, -8.001], [0.001, 4.253, -8.01], [-7.998, 4.256, -8.009], [-3.999, 4.245, -8.007], [-12.004, 4.256, -7.998], [-14.008, 1.415, -6.004], [-10.006, 1.415, -6.004], [-6.004, 1.415, -6.004], [-2.001, 1.415, -6.004], [-12.007, 0.0, -6.004], [-8.005, 0.0, -6.004], [-4.002, 0.0, -6.004], [0.0, 0.0, -6.004], [-12.007, 4.245, -4.002], [-8.005, 4.245, -4.002], [-4.002, 4.245, -4.002], [0.0, 4.245, -4.002], [-10.006, 2.83, -4.002], [-6.004, 2.83, -4.002], [-2.001, 2.83, -4.002], [-14.008, 2.83, -4.002], [-10.006, 1.415, -2.001], [-6.004, 1.415, -2.001], [-2.001, 1.415, -2.001], [-14.008, 1.415, -2.001], [-8.005, 0.0, -2.001], [-4.002, 0.0, -2.001], [0.0, 0.0, -2.001], [-12.007, 0.0, -2.001], [-8.005, 4.245, 0.0], [-4.002, 4.245, 0.0], [0.0, 4.245, 0.0], [-12.007, 4.245, 0.0], [-6.004, 2.83, 0.0], [-2.001, 2.83, 0.0], [-14.008, 2.83, 0.0], [-10.006, 2.83, 0.0], [-6.004, 1.415, 2.001], [-2.001, 1.415, 2.001], [-14.008, 1.415, 2.001], [-10.006, 1.415, 2.001], [-4.002, 0.0, 2.001], [0.0, 0.0, 2.001], [-12.007, 0.0, 2.001], [-8.005, 0.0, 2.001], [-4.002, 4.245, 4.002], [0.0, 4.245, 4.002], [-12.007, 4.245, 4.002], [-8.005, 4.245, 4.002], [-2.001, 2.83, 4.002], [-14.008, 2.83, 4.002], [-10.006, 2.83, 4.002], [-6.004, 2.83, 4.002], [-2.001, 1.415, 6.004], [-14.008, 1.415, 6.004], [-10.006, 1.415, 6.004], [-6.004, 1.415, 6.004], [0.0, 0.0, 6.004], [-12.007, 0.0, 6.004], [-8.005, 0.0, 6.004], [-4.002, 0.0, 6.004], [-16.01, 4.251, 7.993], [-8.002, 4.224, 7.998], [-12.016, 4.243, 8.016], [-4.003, 4.254, 8.024], [-10.017, 2.831, 7.983], [-5.998, 2.828, 7.995], [-2.001, 2.838, 8.002], [-14.014, 2.83, 8.003], [-16.008, 5.688, 9.97], [-8.011, 5.62, 9.987], [-4.007, 5.692, 10.013], [-12.012, 5.661, 10.016], [-10.002, 1.345, 9.947], [-6.022, 1.381, 9.999], [-2.006, 1.446, 10.027], [-14.002, 1.438, 10.026], [-1.898, 3.032, 11.877], [-10.022, 2.766, 11.851], [-14.113, 3.012, 11.891], [-6.009, 2.796, 11.946], [-16.006, 4.484, 12.026], [-8.03, 4.138, 11.975], [-4.043, 4.242, 12.029], [-11.966, 4.21, 12.03], [-9.924, 1.361, 14.073], [-6.156, 1.39, 14.127], [-1.911, 2.182, 14.224], [-14.115, 2.096, 14.233], [-8.722, 4.646, 14.256], [-4.272, 4.841, 14.362], [-11.176, 4.514, 14.355], [-8.061, 0.555, 16.224], [-9.734, 3.37, 16.239], [-0.062, 3.231, 16.286], [-6.437, 3.346, 16.284], [-3.245, 3.392, 16.382], [-11.309, 0.486, 16.366], [-12.895, 3.397, 16.386], [-1.718, 0.486, 16.394], [-4.853, 0.488, 16.409], [-14.503, 0.491, 16.428], [-8.081, 2.443, 17.408], [-6.486, 5.23, 17.453], [-9.691, 5.245, 17.451], [-0.097, 5.156, 17.491], [-4.864, 2.44, 17.492], [-11.306, 2.428, 17.488], [-1.663, 2.382, 17.539], [-14.488, 2.383, 17.549], [-12.897, 5.227, 17.569], [-3.277, 5.208, 17.6], [-8.092, 4.311, 18.602], [-9.666, 1.476, 18.617], [-6.503, 1.473, 18.63], [-0.083, 1.42, 18.692], [-3.282, 1.457, 18.7], [-12.877, 1.453, 18.699], [-14.507, 4.25, 18.712], [-1.659, 4.25, 18.716], [-11.258, 4.291, 18.705], [-4.917, 4.283, 18.715], [-0.076, 3.287, 20.887], [-14.496, 0.497, 20.878], [-3.286, 3.316, 20.879], [-1.673, 0.497, 20.88], [-6.55, 3.312, 20.851], [-4.934, 0.537, 20.862], [-9.635, 3.308, 20.848], [-8.092, 0.507, 20.837], [-12.875, 3.328, 20.874], [-11.229, 0.533, 20.859], [-0.078, 1.447, 23.055], [-14.481, 4.28, 23.041], [-3.289, 1.449, 23.04], [-1.683, 4.279, 23.042], [-6.493, 1.448, 23.047], [-4.894, 4.28, 23.024], [-9.675, 1.45, 23.05], [-8.086, 4.278, 23.045], [-12.875, 1.451, 23.037], [-11.272, 4.282, 23.029], [-1.688, 2.397, 24.224], [-0.079, 5.225, 24.224], [-4.891, 2.397, 24.218], [-3.293, 5.22, 24.216], [-8.085, 2.396, 24.231], [-6.487, 5.217, 24.22], [-11.278, 2.399, 24.221], [-9.683, 5.219, 24.226], [-14.479, 2.398, 24.222], [-12.874, 5.224, 24.216], [-0.077, 3.346, 25.399], [-14.476, 0.511, 25.397], [-3.291, 3.338, 25.402], [-1.688, 0.509, 25.4], [-6.485, 3.333, 25.407], [-4.891, 0.503, 25.398], [-9.68, 3.335, 25.412], [-8.082, 0.503, 25.403], [-12.875, 3.341, 25.401], [-11.276, 0.507, 25.402], [-0.079, 1.488, 27.555], [-14.479, 4.315, 27.57], [-3.32, 1.45, 27.573], [-1.695, 4.309, 27.569], [-6.514, 1.43, 27.602], [-4.921, 4.293, 27.586], [-9.655, 1.428, 27.601], [-8.082, 4.298, 27.606], [-12.871, 1.461, 27.572], [-11.266, 4.295, 27.586]]}, "structure_relaxed_in_r2scan": {"lattice_angstrom": [[0.0, 5.66, 0.0], [-16.009, 0.0, 0.0], [3.874, 1.322, 48.372]], "species": ["Nb", "Nb", "Nb", "Nb", "Nb", "Nb", "Nb", "Nb", "Nb", "Nb", "C", "C", "C", "C", "C", "C", "C", "C", "C", "C", "Nb", "Nb", "Nb", "Nb", "Nb", "Nb", "Nb", "Nb", "Nb", "Nb", "Te", "Te", "Te", "Te", "Te", "Te", "Te", "Te", "Be", "Be", "Be", "Be", "Te", "Te", "Te", "Te", "Be", "Be", "Be", "Be", "Be", "Be", "Be", "Be", "Te", "Te", "Te", "Te", "Te", "Te", "Te", "Te", "Be", "Be", "Be", "Be", "Te", "Te", "Te", "Te", "Be", "Be", "Be", "Be", "Te", "Te", "Te", "Te", "Be", "Be", "Be", "Be", "Te", "Te", "Te", "Te", "Be", "Be", "Be", "Be", "Te", "Te", "Te", "Te", "Be", "Be", "Be", "Be", "Te", "Te", "Te", "Te", "Be", "Be", "Be", "Be", "Te", "Te", "Te", "Te", "Be", "Be", "Be", "Be", "Te", "Te", "Te", "Te", "Be", "Be", "Be", "Be", "Be", "Be", "Be", "Be", "Te", "Te", "Te", "Te", "Be", "Be", "Be", "Be", "Te", "Te", "Te", "Te", "Te", "Te", "Te", "Te", "Be", "Be", "Be", "Nb", "Nb", "Nb", "Nb", "Nb", "Nb", "Nb", "Nb", "Nb", "Nb", "C", "C", "C", "C", "C", "C", "C", "C", "C", "C", "Nb", "Nb", "Nb", "Nb", "Nb", "Nb", "Nb", "Nb", "Nb", "Nb", "Al", "Al", "Al", "Al", "Al", "Al", "Al", "Al", "Al", "Al", "Nb", "Nb", "Nb", "Nb", "Nb", "Nb", "Nb", "Nb", "Nb", "Nb", "C", "C", "C", "C", "C", "C", "C", "C", "C", "C", "Nb", "Nb", "Nb", "Nb", "Nb", "Nb", "Nb", "Nb", "Nb", "Nb", "Al", "Al", "Al", "Al", "Al", "Al", "Al", "Al", "Al", "Al"], "cartesian_positions_angstrom": [[-5.531, 4.863, -18.636], [-3.949, 1.973, -18.678], [-7.165, 2.005, -18.634], [-0.736, 2.009, -18.629], [-2.365, 4.865, -18.627], [-15.162, 4.834, -18.588], [-13.545, 1.981, -18.567], [-8.751, 4.826, -18.585], [-10.361, 1.981, -18.563], [-11.952, 4.796, -18.513], [-7.107, 3.85, -17.457], [-5.524, 1.088, -17.443], [-0.793, 3.863, -17.446], [-2.376, 1.086, -17.436], [-15.185, 1.068, -17.336], [-3.948, 3.956, -17.476], [-8.726, 1.062, -17.334], [-13.58, 3.825, -17.402], [-10.325, 3.824, -17.401], [-11.952, 1.051, -17.277], [-5.485, 2.995, -16.364], [-2.417, 2.986, -16.36], [-7.082, 0.062, -16.318], [-15.177, 2.98, -16.269], [-13.596, 0.065, -16.26], [-10.311, 0.062, -16.254], [-8.724, 2.965, -16.255], [-0.814, 0.074, -16.299], [-11.951, 2.93, -16.174], [-3.955, 0.244, -16.118], [-13.769, 1.907, -14.135], [-10.176, 1.909, -14.13], [-6.082, 1.503, -14.126], [-1.973, 1.435, -14.115], [-16.001, 4.33, -12.096], [-4.007, 4.3, -12.147], [-8.015, 4.352, -12.076], [-12.002, 4.435, -11.98], [-1.984, 2.997, -11.843], [-6.032, 3.011, -11.824], [-13.97, 3.088, -11.737], [-10.033, 3.093, -11.727], [-14.015, 1.435, -9.983], [-2.009, 1.413, -10.016], [-5.995, 1.416, -10.011], [-10.0, 1.438, -9.975], [-16.015, 5.659, -10.045], [-4.003, 5.641, -10.082], [-8.001, 5.667, -10.027], [-12.006, 5.705, -9.947], [-2.005, 2.837, -8.011], [-5.998, 2.839, -8.008], [-14.02, 2.852, -7.989], [-9.996, 2.856, -7.985], [-0.009, 4.261, -8.01], [-7.996, 4.261, -8.003], [-4.001, 4.258, -8.026], [-12.008, 4.253, -7.977], [-14.008, 1.415, -6.004], [-10.006, 1.415, -6.004], [-6.004, 1.415, -6.004], [-2.001, 1.415, -6.004], [-12.007, 0.0, -6.004], [-8.005, 0.0, -6.004], [-4.002, 0.0, -6.004], [0.0, 0.0, -6.004], [-12.007, 4.245, -4.002], [-8.005, 4.245, -4.002], [-4.002, 4.245, -4.002], [0.0, 4.245, -4.002], [-10.006, 2.83, -4.002], [-6.004, 2.83, -4.002], [-2.001, 2.83, -4.002], [-14.008, 2.83, -4.002], [-10.006, 1.415, -2.001], [-6.004, 1.415, -2.001], [-2.001, 1.415, -2.001], [-14.008, 1.415, -2.001], [-8.005, 0.0, -2.001], [-4.002, 0.0, -2.001], [0.0, 0.0, -2.001], [-12.007, 0.0, -2.001], [-8.005, 4.245, 0.0], [-4.002, 4.245, 0.0], [0.0, 4.245, 0.0], [-12.007, 4.245, 0.0], [-6.004, 2.83, 0.0], [-2.001, 2.83, 0.0], [-14.008, 2.83, 0.0], [-10.006, 2.83, 0.0], [-6.004, 1.415, 2.001], [-2.001, 1.415, 2.001], [-14.008, 1.415, 2.001], [-10.006, 1.415, 2.001], [-4.002, 0.0, 2.001], [0.0, 0.0, 2.001], [-12.007, 0.0, 2.001], [-8.005, 0.0, 2.001], [-4.002, 4.245, 4.002], [0.0, 4.245, 4.002], [-12.007, 4.245, 4.002], [-8.005, 4.245, 4.002], [-2.001, 2.83, 4.002], [-14.008, 2.83, 4.002], [-10.006, 2.83, 4.002], [-6.004, 2.83, 4.002], [-2.001, 1.415, 6.004], [-14.008, 1.415, 6.004], [-10.006, 1.415, 6.004], [-6.004, 1.415, 6.004], [0.0, 0.0, 6.004], [-12.007, 0.0, 6.004], [-8.005, 0.0, 6.004], [-4.002, 0.0, 6.004], [-16.009, 4.256, 7.987], [-8.003, 4.222, 8.0], [-12.017, 4.242, 8.018], [-4.006, 4.26, 8.024], [-10.017, 2.828, 7.981], [-5.999, 2.828, 7.996], [-2.004, 2.846, 7.997], [-14.012, 2.831, 8.001], [-16.007, 5.708, 9.949], [-8.011, 5.618, 9.992], [-4.004, 5.71, 10.011], [-12.021, 5.66, 10.02], [-10.006, 1.334, 9.935], [-6.029, 1.392, 10.005], [-2.003, 1.462, 10.017], [-14.004, 1.451, 10.029], [-1.896, 3.056, 11.863], [-10.017, 2.749, 11.828], [-14.124, 3.034, 11.895], [-6.02, 2.801, 11.962], [-16.01, 4.514, 11.993], [-8.051, 4.144, 11.994], [-4.042, 4.253, 12.01], [-11.953, 4.189, 12.035], [-9.93, 1.431, 14.088], [-6.131, 1.439, 14.147], [-1.9, 2.265, 14.229], [-14.189, 2.186, 14.238], [-8.789, 4.621, 14.268], [-4.056, 4.795, 14.376], [-11.249, 4.447, 14.397], [-8.07, 0.559, 16.213], [-9.73, 3.329, 16.254], [-0.068, 3.2, 16.28], [-6.441, 3.318, 16.293], [-3.27, 3.372, 16.422], [-11.283, 0.477, 16.381], [-12.896, 3.367, 16.422], [-1.735, 0.478, 16.367], [-4.854, 0.48, 16.406], [-14.456, 0.47, 16.4], [-8.059, 2.411, 17.412], [-6.476, 5.233, 17.455], [-9.7, 5.234, 17.454], [-0.087, 5.18, 17.413], [-4.887, 2.402, 17.514], [-11.291, 2.392, 17.507], [-1.64, 2.309, 17.529], [-14.509, 2.308, 17.54], [-12.865, 5.228, 17.549], [-3.292, 5.208, 17.583], [-8.091, 4.287, 18.595], [-9.638, 1.456, 18.657], [-6.509, 1.452, 18.681], [-0.083, 1.406, 18.728], [-3.284, 1.421, 18.732], [-12.865, 1.417, 18.74], [-14.5, 4.226, 18.692], [-1.653, 4.231, 18.689], [-11.253, 4.261, 18.718], [-4.908, 4.256, 18.73], [-0.071, 3.304, 20.885], [-14.479, 0.434, 20.886], [-3.257, 3.312, 20.885], [-1.693, 0.434, 20.886], [-6.561, 3.315, 20.862], [-4.911, 0.496, 20.88], [-9.615, 3.328, 20.858], [-8.089, 0.433, 20.858], [-12.894, 3.316, 20.883], [-11.227, 0.484, 20.873], [-0.078, 1.439, 23.034], [-14.478, 4.269, 23.047], [-3.29, 1.441, 23.03], [-1.68, 4.268, 23.05], [-6.491, 1.444, 23.03], [-4.895, 4.269, 23.019], [-9.668, 1.446, 23.033], [-8.084, 4.265, 23.056], [-12.87, 1.44, 23.024], [-11.268, 4.273, 23.022], [-1.685, 2.374, 24.233], [-0.074, 5.209, 24.233], [-4.893, 2.376, 24.228], [-3.295, 5.206, 24.225], [-8.079, 2.372, 24.243], [-6.479, 5.203, 24.231], [-11.27, 2.376, 24.227], [-9.683, 5.205, 24.236], [-14.475, 2.373, 24.229], [-12.864, 5.207, 24.223], [-0.075, 3.314, 25.428], [-14.473, 0.481, 25.413], [-3.295, 3.312, 25.425], [-1.684, 0.482, 25.418], [-6.486, 3.304, 25.443], [-4.889, 0.476, 25.425], [-9.675, 3.304, 25.446], [-8.08, 0.479, 25.429], [-12.866, 3.312, 25.424], [-11.271, 0.477, 25.427], [-0.072, 1.449, 27.552], [-14.459, 4.3, 27.576], [-3.296, 1.447, 27.567], [-1.695, 4.294, 27.574], [-6.501, 1.419, 27.607], [-4.907, 4.289, 27.594], [-9.656, 1.418, 27.606], [-8.082, 4.3, 27.619], [-12.871, 1.453, 27.568], [-11.258, 4.289, 27.596]]}}], "notes_on_the_results": {"notes": ["in cells 1, 2 and 3 the two interfaces together are rich in the semiconductor's anions, as the search could choose among a face's endings and add atoms; a real contact with fewer to draw on could have another barrier", "at hole barriers under 0.00 eV the Fermi level is inside r²SCAN's own valence band, whose holes may hold the barrier up", "the search could add or remove atoms at the chemical potentials given, as if from a reservoir, and the interface energy includes what that gained; had the two crystals been their only source, with pure elements left over, the same cells would give 1.84 J/m², or less if those elements reacted in turn"]}, "run_times": ["structure search with the learned potential PET-MAD, 3 runs (203 to 232 atoms): 897 to 1,381 s each on 16 vCPUs (AMD EPYC, Intel Xeon).", "r²SCAN relaxation in our DFT code, 2 runs (225 to 232 atoms): 436 to 555 s each on 60 vCPUs (Intel Xeon).", "r²SCAN single point in our DFT code (232 atoms): 324 s on 60 vCPUs (AMD EPYC).", "r²SCAN relaxation in our DFT code (203 atoms): 799 s on 16 vCPUs (AMD EPYC).", "r²SCAN single point in our DFT code, 2 runs (203 to 225 atoms): 187 to 271 s each on 60 vCPUs (Intel Xeon)."]}